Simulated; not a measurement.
{"film": "phosphosilicate glass with one P to eight Si", "guest": "Mn", "charge": "+2", "method": "Plane-wave PAW DFT in our DFT code, at Γ, in fixed periodic cells with one added atom of the guest. Many starts were proposed by a learned potential, and r²SCAN found every structure here, with a cutoff of 330 eV, coarse grids and a held total spin. Energies are single points at those structures, with a free spin and the program's search for lower electronic states, in r²SCAN, r²SCAN+rVV10 and PBEsol at 570 eV, and in HSE06 and DD-PBE0 at 510 eV. (The cutoffs are smooth, and the program's warnings quote their upper ends, 10% higher.) Another method may prefer another site, spin or path than r²SCAN's. DD-PBE0 is PBE0 with 1/ε∞ of exact exchange, here 0.46. A full shell with a wide gap was tested for a magnetic state only in r²SCAN. There is no spin–orbit coupling, and no thermal or zero-point term. A cell's highest filled and lowest empty Kohn–Sham levels are given where they lie at the guest, shifted for its images, which can put them outside the gap.", "cells": "The film is modelled by 5 periodic cells, with no surface, which were chosen from 12 for a low energy and a wide gap. Each was built from chosen groups, with no dangling bond, by Wooten, Winer and Weaire's bond switching on our own rough springs, at a chosen 2.2 g/cm³, so its chemistry is assumed, and a deposited film has more defects. The learned potential PET-MAD-S 1.6 then relaxed each, with or without a brief anneal, and kept whichever of 50 or more local disturbances lowered it, and r²SCAN+rVV10 relaxed it to zero stress. This record uses 3 of them.", "check_against_measurements": "This film and charge haven't been checked. In the method's main check, which it missed, singly charged ions' barriers in SiO₂ and As₂Se₃ were about a quarter too low. Six looser comparisons were from 56% too low to 31% too high, and four disputed or doubtful measurements were missed by factors of 2 to 9.", "known_errors": "Cells' barriers scatter by a median 21% of their mean. A missed chain leaves a barrier too high, and a missed site too low. Searched twice as hard from another seed, 11 barriers under 2.8 eV moved by a mean of 7% (37% at worst). Higher ones are usually too high: 11 moved by a mean of 12% (39% at worst), mostly downwards. The RPA, at r²SCAN's structures, differed from 113 full shells' barriers by a mean of 4%, and VASP's r²SCAN from 14 barriers by 1%. In cells four times as large, 9 barriers at charge +1 moved by a mean of 1.4%, and 3 other saddles weren't found again. Real films have rarer and deeper traps, and other defects, than a few small cells do.", "film_alone": {"atoms_in_a_cell": {"Si": 32, "P": 4, "O": 74}, "density_g_per_cm3": 2.31, "r²SCAN_permittivity_at_Γ_as_a_median_of_three_cells": {"static": 4.0, "optical": 2.19}, "gap_at_Γ_eV": {"r²SCAN": 6.0, "r²SCAN+rVV10": 5.88, "PBEsol": 5.3, "HSE06": 7.1, "DD-PBE0": 10.04}}, "definitions": "A cell's barrier is the highest top on the lowest chain of hops found that takes the guest from its lowest site to a site at least 10 Å away, and counts from the lowest site. The search, in r²SCAN, pulled the guest from the low sites in many directions, ran elastic bands between some of them, converged the saddles that mattered, and relaxed to both sides of each. The other methods were run only at the first site and r²SCAN's one or two highest tops, so they can miss their own highest. It's that atom's own barrier, with no field and no other defect. The charge is the whole cell's, and the barrier has no correction for its images. The film's strain energy is that of its atoms as they stand, with the guest taken away, over the untouched film. Its lasting change compares the last site with the first, each emptied and relaxed. Two of the film's atoms count as bonded up to 0.33 Å over their covalent radii's sum, unless both are Si, Ge, B or P and they share two or more N, O or C neighbours. A bond is listed as broken or made only if their distance also changes by over 0.5 Å, and a metal's contacts with metals, Si or Ge aren't listed.", "this_charge's_mean_energy_over_the_stablest_at_mid-gap_eV": {"r²SCAN": 0.74, "HSE06": 0.0}, "mean_barrier_eV": {"r²SCAN": 1.63, "r²SCAN+rVV10": 1.61, "PBEsol": 1.57, "HSE06": 1.66, "DD-PBE0": 1.76}, "methods_spread_percent_of_r²SCAN's": 12, "methods_agree_on_the_cells'_order": true, "rates": {"about": "log₁₀ of the rate a second of such a move, from each method's mean barrier, with an assumed prefactor of 10¹³ a second, no field, and the film and the charge unchanged. An error of 0.2 eV is 1.5 powers of ten at 400 °C.", "100 °C": {"r²SCAN": -9.0, "r²SCAN+rVV10": -8.7, "PBEsol": -8.2, "HSE06": -9.4, "DD-PBE0": -10.8, "r²SCAN's_slowest_and_fastest_cells": [-10.5, -6.3]}, "400 °C": {"r²SCAN": 0.8, "r²SCAN+rVV10": 0.9, "PBEsol": 1.2, "HSE06": 0.6, "DD-PBE0": -0.2, "r²SCAN's_slowest_and_fastest_cells": [0.0, 2.3]}}, "by_cell": {"cell 1": {"search": "219 pulls and 9 bands met 41 sites and 12 converged saddles, in 5,412 force calls, of which the last 3,702 gained little or nothing.", "barrier_eV": {"r²SCAN": 1.43, "r²SCAN+rVV10": 1.44, "PBEsol": 1.45, "HSE06": 1.36, "DD-PBE0": 1.48}, "r²SCAN": {"lowest_site": {"film's_bonds_changed": "none", "neighbours_Å": "O 1.98, O 2.01, O 2.15, O 2.24", "guest's_Bader_charge_e": 1.55, "cell's_moment_μB": 5.0, "guest's_Hirshfeld_moment_μB": 4.59, "highest_filled_level": {"over_the_film's_valence_edge_eV": -1.47, "share_on_the_guest": 0.65}, "lowest_empty_level": {"over_the_film's_valence_edge_eV": 2.55, "share_on_the_guest": 0.88}, "film's_strain_energy_eV": 1.85, "atoms_within_3.6_Å_of_the_guest_xyz": "O -1.53 -0.44 -1.18; O 0.74 1.44 1.19; O 1.53 -0.23 -1.49; O -0.20 -1.72 1.41; O 1.94 -2.25 0.08; O -1.99 2.19 0.30; P 0.12 1.61 2.54; P -1.78 0.32 -2.46; Si 2.74 -1.12 -0.75; O -0.49 0.29 3.02; Si 0.75 -3.00 0.88; Si -0.94 -1.26 2.81; O -0.40 0.61 -3.14; Si 1.19 0.17 -3.08; O 3.39 -0.14 0.33"}, "highest_top": {"distance_from_the_lowest_site_Å": 7.2, "film's_bonds_changed_since_then": "none", "neighbours_Å": "O 2.01, O 2.08, O 2.12, O 2.31", "guest's_Bader_charge_e": 1.58, "cell's_moment_μB": 5.0, "guest's_Hirshfeld_moment_μB": 4.65, "lowest_empty_level": {"over_the_film's_valence_edge_eV": 1.83, "share_on_the_guest": 0.91}, "film's_strain_energy_eV": 1.9, "atoms_within_3.6_Å_of_the_guest_xyz": "O 1.78 0.14 -0.91; O -1.84 -0.82 -0.53; O -1.09 -0.35 1.79; O 1.10 1.91 0.70; Si -2.51 -0.36 0.94; Si 2.51 1.24 0.16; O 1.31 -0.76 2.61; Si -0.21 -0.67 3.19; O -2.98 1.14 0.69; O -1.13 -3.00 1.14; Si 2.39 -0.23 -2.45; Si -2.34 -1.69 -1.87; O 3.20 0.50 1.38"}, "hops": [{"top_eV": 0.81, "neighbours_at_the_top_Å": "O 1.92, O 2.07, O 2.58, O 2.60", "next_site_eV": 0.51, "neighbours_there_Å": "O 1.96, O 2.15, O 2.28, O 2.37", "guest_moves_Å": 3.1, "film's_largest_move_Å": 0.9, "lesser_sites_passed": 2}, {"top_eV": 1.21, "neighbours_at_the_top_Å": "O 1.93, O 2.19, O 2.59, O 2.61", "next_site_eV": 1.05, "neighbours_there_Å": "O 1.96, O 2.16, O 2.16, O 2.58", "guest_moves_Å": 2.4, "film's_largest_move_Å": 1.0}, {"top_eV": 1.3, "neighbours_at_the_top_Å": "O 2.03, O 2.24, O 2.40, O 2.42", "next_site_eV": 0.67, "neighbours_there_Å": "O 2.05, O 2.16, O 2.19, O 2.20", "guest_moves_Å": 3.2, "film's_largest_move_Å": 1.0, "lesser_sites_passed": 3}, {"top_eV": 1.43, "neighbours_at_the_top_Å": "O 2.01, O 2.08, O 2.12, O 2.31", "next_site_eV": 0.22, "neighbours_there_Å": "O 1.98, O 2.22, O 2.33, O 2.34", "guest_moves_Å": 3.1, "film's_largest_move_Å": 0.8}, {"top_eV": 0.85, "neighbours_at_the_top_Å": "O 1.91, O 2.15, O 2.17, O 2.30", "next_site_eV": 0.13, "neighbours_there_Å": "O 1.98, O 2.08, O 2.20, O 2.40, O 2.48, O 2.57", "guest_moves_Å": 3.5, "film's_largest_move_Å": 1.0, "lesser_sites_passed": 1}], "film's_bonds_changed_at_the_end": "none", "lasting_change_in_the_film_eV": 0.0}}, "cell 2": {"search": "7 paths that a learned potential proposed, 265 pulls (6 of them drawing together atoms of the film that had lost a bond) and 3 bands met 81 sites and 40 converged saddles, in 10,367 force calls, of which the last 3,647 gained little or nothing.", "barrier_eV": {"r²SCAN": 1.74, "r²SCAN+rVV10": 1.69, "PBEsol": 1.61, "HSE06": 1.91, "DD-PBE0": 2.08}, "r²SCAN": {"lowest_site": {"film's_bonds_changed": {"broken": {"Si–O": 1}, "made": {"Si–O": 1}}, "neighbours_Å": "O 1.99, O 2.04, O 2.16, O 2.29", "guest's_Bader_charge_e": 1.59, "cell's_moment_μB": 5.0, "guest's_Hirshfeld_moment_μB": 4.67, "lowest_empty_level": {"over_the_film's_valence_edge_eV": 2.77, "share_on_the_guest": 0.89}, "film's_strain_energy_eV": 2.52, "atoms_within_3.6_Å_of_the_guest_xyz": "O -1.02 -0.11 1.71; O 0.99 1.37 -1.13; O 1.83 -1.11 -0.30; O -0.21 -1.60 -1.62; Si 1.39 -1.95 -1.68; P 0.83 2.86 -1.22; P -1.29 -0.74 3.04; O -0.68 3.19 -1.04; Si 3.42 -0.70 0.05"}, "highest_top": {"distance_from_the_lowest_site_Å": 9.0, "film's_bonds_changed_since_then": "none", "neighbours_Å": "O 2.01, O 2.08, O 2.14", "guest's_Bader_charge_e": 1.6, "cell's_moment_μB": 5.0, "guest's_Hirshfeld_moment_μB": 4.71, "lowest_empty_level": {"over_the_film's_valence_edge_eV": 1.87, "share_on_the_guest": 0.91}, "film's_strain_energy_eV": 2.53, "atoms_within_3.6_Å_of_the_guest_xyz": "O 1.41 -1.43 -0.01; O -1.52 -0.50 1.34; O 0.25 0.15 -2.12; O -2.15 1.03 -1.94; Si -1.10 -1.92 2.18; O 1.08 0.91 2.91; Si -1.17 0.36 -3.05; P 1.78 -2.61 -0.89; Si 1.43 -0.73 -2.90; O 0.24 -1.54 2.94; O -2.46 1.95 1.20; O -0.67 -3.10 1.18; Si -2.67 0.60 2.03; O 1.32 -2.28 -2.34; O 2.65 2.26 -0.62"}, "hops": [{"top_eV": 0.97, "neighbours_at_the_top_Å": "O 1.92, O 2.15, O 2.18", "next_site_eV": 0.12, "neighbours_there_Å": "O 1.99, O 2.16, O 2.25, O 2.28, O 2.32", "guest_moves_Å": 4.6, "film's_largest_move_Å": 1.6, "lesser_sites_passed": 1}, {"top_eV": 1.71, "neighbours_at_the_top_Å": "O 1.98, O 2.03, O 2.28, O 2.38", "next_site_eV": 0.67, "neighbours_there_Å": "O 1.99, O 2.09, O 2.26, O 2.36, O 2.40", "guest_moves_Å": 5.0, "film's_largest_move_Å": 0.9}, {"top_eV": 1.74, "neighbours_at_the_top_Å": "O 2.01, O 2.08, O 2.14", "next_site_eV": 0.61, "neighbours_there_Å": "O 1.97, O 2.08, O 2.27, O 2.40, O 2.43", "guest_moves_Å": 0.2, "film's_largest_move_Å": 2.7, "lesser_sites_passed": 2}, {"top_eV": 1.7, "neighbours_at_the_top_Å": "O 1.91, O 2.08, O 2.09, O 2.35", "next_site_eV": 0.4, "neighbours_there_Å": "O 2.01, O 2.15, O 2.27, O 2.27, O 2.48", "guest_moves_Å": 4.5, "film's_largest_move_Å": 0.5, "lesser_sites_passed": 1}, {"top_eV": 1.25, "neighbours_at_the_top_Å": "O 2.02, O 2.05, O 2.30, O 2.32", "next_site_eV": 0.53, "neighbours_there_Å": "O 1.99, O 2.09, O 2.11, O 2.26", "guest_moves_Å": 2.5, "film's_largest_move_Å": 0.4}, {"top_eV": 1.35, "neighbours_at_the_top_Å": "O 1.97, O 2.07, O 2.38, O 2.53, O 2.56", "next_site_eV": 1.26, "neighbours_there_Å": "O 2.02, O 2.09, O 2.15, O 2.37", "guest_moves_Å": 2.9, "film's_largest_move_Å": 0.3}], "film's_bonds_changed_at_the_end": {"broken": {"Si–O": 1}, "made": {"Si–O": 1}}, "lasting_change_in_the_film_eV": -0.06}}, "cell 3": {"search": "247 pulls and 17 bands met 52 sites and 13 converged saddles, in 8,200 force calls, of which the last 3,725 gained little or nothing.", "barrier_eV": {"r²SCAN": 1.71, "r²SCAN+rVV10": 1.7, "PBEsol": 1.64, "HSE06": 1.71, "DD-PBE0": 1.73}, "r²SCAN": {"lowest_site": {"film's_bonds_changed": {"broken": {"Si–O": 1}, "made": {"Si–O": 1}}, "neighbours_Å": "O 1.88, O 2.02, O 2.52, O 2.59", "guest's_Bader_charge_e": 1.56, "cell's_moment_μB": 5.0, "guest's_Hirshfeld_moment_μB": 4.66, "highest_filled_level": {"over_the_film's_valence_edge_eV": -0.55, "share_on_the_guest": 0.57}, "lowest_empty_level": {"over_the_film's_valence_edge_eV": 3.47, "share_on_the_guest": 0.92}, "film's_strain_energy_eV": 4.06, "atoms_within_3.6_Å_of_the_guest_xyz": "O 0.35 -0.63 -1.74; O 0.35 -0.13 1.99; O -1.39 2.11 0.03; O -2.10 -1.25 0.85; O 1.10 2.57 0.56; O -0.20 -2.93 0.40; Si -0.57 -1.32 -2.83; Si -1.42 -2.62 1.40; P 0.28 -1.09 3.13; Si -0.38 3.24 0.63; O -2.11 -1.25 -2.27"}, "highest_top": {"distance_from_the_lowest_site_Å": 4.4, "film's_bonds_changed_since_then": {"broken": {"Si–O": 1}, "made": {"Si–O": 1}}, "neighbours_Å": "O 2.18, O 2.20, O 2.27, O 2.29, O 2.30, O 2.41", "guest's_Bader_charge_e": 1.58, "cell's_moment_μB": 5.0, "guest's_Hirshfeld_moment_μB": 4.63, "lowest_empty_level": {"over_the_film's_valence_edge_eV": 2.19, "share_on_the_guest": 0.9}, "film's_strain_energy_eV": 2.03, "atoms_within_3.6_Å_of_the_guest_xyz": "O 0.83 1.35 1.49; O -0.42 -2.14 0.28; O -0.49 -1.11 -1.92; O 1.85 1.15 -0.71; O -0.75 1.35 -1.71; O -0.23 -0.71 2.29; Si -0.27 0.22 -2.82; Si 1.69 2.28 0.47; Si -0.64 -2.61 -1.28; Si 0.74 0.47 2.89; Si -0.70 -2.24 1.91; O 2.63 -1.92 -0.63; O 1.31 0.31 -3.12; O -3.19 1.32 -0.56; Si 2.43 1.10 -2.27; O 0.74 3.45 -0.05; O -3.40 -0.93 0.42"}, "hops": [{"top_eV": 1.3, "neighbours_at_the_top_Å": "O 1.98, O 2.02, O 2.40", "next_site_eV": 0.1, "neighbours_there_Å": "O 2.04, O 2.21, O 2.28, O 2.30, O 2.59", "guest_moves_Å": 0.5, "film's_largest_move_Å": 1.6}, {"top_eV": 1.27, "neighbours_at_the_top_Å": "O 1.92, O 2.26, O 2.26, O 2.31", "next_site_eV": 0.79, "neighbours_there_Å": "O 2.00, O 2.15, O 2.18, O 2.23, O 2.36", "guest_moves_Å": 3.2, "film's_largest_move_Å": 0.9}, {"top_eV": 1.71, "neighbours_at_the_top_Å": "O 2.18, O 2.20, O 2.27, O 2.29, O 2.30, O 2.41", "next_site_eV": 0.09, "neighbours_there_Å": "O 2.04, O 2.15, O 2.25, O 2.29, O 2.38", "guest_moves_Å": 5.3, "film's_largest_move_Å": 1.0, "lesser_sites_passed": 1}, {"top_eV": 1.26, "neighbours_at_the_top_Å": "O 1.97, O 2.10, O 2.10, O 2.19", "next_site_eV": 0.56, "neighbours_there_Å": "O 1.98, O 2.29, O 2.39, O 2.41, O 2.43", "guest_moves_Å": 3.9, "film's_largest_move_Å": 1.3}], "film's_bonds_changed_at_the_end": {"broken": {"Si–O": 1}, "made": {"Si–O": 1}}, "lasting_change_in_the_film_eV": -2.72}}}, "doubts": ["Some of these results are doubtful; see the notes after them."], "notes_on_the_results": {"doubts": ["In the single step over the highest top in cell 2, one of the film's atoms moves 2.8 Å, and the guest only 0.2 Å. That may be what frees the guest, or a lower chain may avoid it."]}, "run_times": ["further relaxations at one charge, in r²SCAN at the searches' cutoff, in our DFT code, 3 runs (111 atoms): 107 to 115 s each on one H100.", "a stretch of the search for hops, in r²SCAN at the searches' cutoff, in our DFT code, 4 runs (111 atoms): 704 to 1,574 s each on one H100.", "single points in r²SCAN, with the search for lower states, in our DFT code, 11 runs (110 to 111 atoms): 54 to 654 s each on 8 vCPUs (AMD EPYC 9755).", "single points in r²SCAN, then r²SCAN+rVV10, then PBEsol, with the search for lower states, in our DFT code, 8 runs (111 atoms): 172 to 324 s each on 8 vCPUs (AMD EPYC 9755).", "single points in HSE06, then DD-PBE0, with the search for lower states, in our DFT code, 8 runs (111 atoms): 27 to 40 s each on one H100.", "relaxations of the film with the guest taken out, in r²SCAN at the searches' cutoff, in our DFT code, 3 runs (110 atoms): 224 to 262 s each on 4 vCPUs (AMD EPYC 9755).", "searches for saddles and their ends with a learned potential, and not DFT, 2 runs (111 atoms): 142 to 208 s each on one shared H100.", "saddles from proposed paths, in r²SCAN at the searches' cutoff, in our DFT code (111 atoms): 118 s on one H100."]}